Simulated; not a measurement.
{"formula": "GaVO3", "space_group": "Cmcm", "property": "magnetocrystalline anisotropy and orbital moments", "method": {"name": "r²SCAN with spin–orbit coupling, in the projected form, by second variation", "program": "dft", "known_error": "Our tests hardly cover such a crystal, and so don't give its error. r²SCAN has no unique form for spins that can tilt. On 60 random magnets with small cells, in the DFT code but with older PAW data and coarser k-meshes, the spin–orbit part in its multicollinear form, which we trust less, differed from the projected form's by a median of 21%, and had the other sign for 6. In the projected form, second variation came within 10% of self-consistent runs for 56 of the 58 of those that had both."}, "notes": ["Spin–orbit coupling is added to the collinear state by second variation. In r²SCAN the spin moments within atomic spheres are V ±1.55 μB. This calculation leaves out the U, so its moments and gap differ from the ground state's. Without spin–orbit coupling, and on a rough k-mesh, the gap is about 1.5 eV.", "The anisotropy is for 0 K, and includes the dipolar energy. We haven't tested the orbital moments against measurements.", "The remaining notes are on the crystal's structure and ground state.", "In our tests on oxides, the gap in r²SCAN with a U missed measured ones by 0.5 eV on average, and was about as often too wide as too narrow.", "r²SCAN+U can choose the wrong magnetic order, or give one to a crystal that really has none."], "caution": "Some of these results are doubtful; see the notes after them.", "values": {"anisotropy_constant_MJ_per_m3": 0.0093, "anisotropy_energy_meV_per_magnetic_atom": 0.0029, "easy_axis": "[0.09 1 0.05]", "hard_axis": "[0.43 −0.01 1]", "direction_is_clear_of_the_known_error": false, "orbital_moments_μB": {"spins along [0.09 1 0.05]": {"V": -0.029}, "spins along [1 0 −0.14]": {"V": -0.026}}}, "structure": {"cell": {"a": 3.088, "b": 12.163, "c": 5.375}, "sites": [["Ga", "4c", 0, 0.0618, 0.25], ["V", "4c", 0, 0.3102, 0.25], ["O", "4c", 0, 0.4791, 0.25], ["O", "8f", 0, 0.169, 0.0056]], "relaxed_in": "r²SCAN+U (U = 1 eV on V)", "starting_structure": "a calculated one from the Alexandria database"}, "ground_state": {"method": "r²SCAN+U", "program": "dft", "energy_above_hull_meV_per_atom": 74, "magnetic_order": "antiferromagnetic"}, "notes_on_the_results": {"notes": ["In the calculated order, spins are opposed in all of the V–V pairs at 3.09 Å and in half at 3.43 Å. The real crystal's pattern can be another.", "These values may be far off, even in sign, since it is an insulator whose V has 2 of one spin's d orbitals, and none of the other's, over 80% full.", "The easiest direction comes out as [0.09 1 0.05]. Spins along [1 0 −0.14] cost 0.0029 meV per magnetic atom more, and along [0.43 −0.01 1], the hardest, 0.0232. The barrier between the first two is K = 0.0093 MJ/m³. K is less than semilocal functionals usually miss by in an insulator, so which direction is easier isn't settled. The order has less symmetry than the crystal, and this is for the domain whose spins are reversed by the shortest step along [1 −1 0] and kept by that along [110].", "In meV per magnetic atom, the energy along [1 0 −0.14] less that along [0.09 1 0.05] is made of −0.0098 from spin–orbit coupling in second variation and +0.0128 from the dipolar fields between the atoms (without a sample's shape). Half the change in each element's spin–orbit energy is Ga −0.0005, V −0.0081, O −0.0012. That splits what two elements cause together equally between them, and would add up to the first part if second order were exact.", "Orbital moments are means over a site's atoms, projected on orthogonalised (Löwdin) atomic orbitals, in second variation, and positive where parallel to the atom's spin.", "The dipolar part is summed over the spin density of the run without spin–orbit coupling. It leaves out each atom's field on itself, taking an atom to be all the points that lie nearest to it. With touching spheres as the atoms, it would be +0.0117 meV per magnetic atom, in place of +0.0128.", "In its projected form, r²SCAN sees the spin density only along the direction that is being tested, so a tilt of the spins away from that direction has no exchange field.", "The finest k-mesh has 480 points, with a smearing of 0.05 eV. The directions are compared by their free energies at that smearing. The PAW data and the cutoff, of 594 eV, are the defaults of the DFT code.", "The remaining notes are on the crystal's structure and ground state.", "The crystal lies 74 meV per atom above another structure of this formula, one from our own calculations in space group C2/c."]}, "run_times": {"this_property": ["r²SCAN single point (20 atoms, 60 k-points, spin-polarised): 36 s on 4 vCPUs (Intel Xeon).", "NumPy and SciPy, dipolar sum over the spin density: 17 s on 4 vCPUs (Intel Xeon).", "r²SCAN single point with force-theorem magnetic anisotropy, continued from the converged state (20 atoms, 60 k-points, 480-point k-mesh for the non-self-consistent bands, spin-polarised): 6.6 min on 4 vCPUs (Intel Xeon).", "Together these used 30 vCPU-minutes."]}}